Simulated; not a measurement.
{"formula": "AgCuSe4", "space_group": "P2/c", "property": "electric field gradients and quadrupole couplings", "method": {"name": "r²SCAN", "program": "dft", "known_error": "In our tests on 74 crystals, 83 quadrupole couplings of various elements lay typically 10% from the measured ones, and within 25% four times in five, though small ones can be far off."}, "notes": ["The gradients are for atoms at rest. Vzz is the tensor's principal value of largest size. A coupling is the size of eQVzz/h, for the isotope's tabulated quadrupole moment Q (Stone, IAEA, INDC(NDS)-0833, 2021). A site's number counts its element's sites in the structure's order.", "The remaining notes are on the crystal's structure and ground state.", "r²SCAN puts Cu's and Ag's filled d levels too high, so such a compound's gap is typically 0.6 to 1.1 eV too narrow, and can close."], "caution": "Some of these results are doubtful; see the notes after them.", "structure": {"cell": {"a": 8.184, "b": 4.249, "c": 9.108, "beta": 121.82}, "sites": [["Ag", "2e", 0, -0.0021, 0.25], ["Cu", "2b", 0.5, 0.5, 0], ["Se", "4g", 0.2259, 0.4549, 0.717], ["Se", "4g", 0.3081, 0.1449, 0.5458]], "relaxed_in": "r²SCAN", "starting_structure": "a calculated one from the Alexandria database"}, "values": {"sites": {"Ag": {"Vzz_1e21_V_per_m2": -5.35, "asymmetry": 0.49}, "Cu": {"Vzz_1e21_V_per_m2": -1.87, "asymmetry": 0.79, "Vzz_axis": "at 85° to its shortest bond (to Se)", "isotope": "63Cu", "quadrupole_coupling_size_MHz": 9.93, "highest_NQR_line_MHz": 5.45}, "Se1": {"Vzz_1e21_V_per_m2": 43.7, "asymmetry": 0.63}, "Se2": {"Vzz_1e21_V_per_m2": 32.8, "asymmetry": 0.94}}}, "ground_state": {"method": "r²SCAN", "program": "dft", "energy_above_hull_meV_per_atom": 24, "magnetic_order": "none"}, "notes_on_the_results": {"notes": ["By Löwdin's projections, Cu's d orbitals hold 9.59 electrons, and dxy + dx²−y² − (dxz + dyz)/2 − dz² is −0.30, with z along the axis of Vzz. These counts move charge from anions to cations, so they compare only between sites with like neighbours, and to about 0.03 electron. A positive imbalance makes Vzz more positive, but uneven p orbitals, which aren't counted, often outweigh it.", "At Ag, Se1 and Se2, a coarser mesh of k-points may change the gradient by up to a quarter, or by 0.04 × 10²¹ V/m² where it is small.", "Where the asymmetry is near 1, Vzz's sign and axis say little.", "The remaining notes are on the crystal's structure and ground state.", "Learned potentials relaxed some other structures of this formula and put them higher, and DFT didn't calculate them, so one may still be lower."]}, "run_times": {"this_property": ["r²SCAN single point with electric field gradients, 2 runs (12 atoms): 16 s (336 k-points) and 32 s (728 k-points) on 16 vCPUs (AMD EPYC).", "r²SCAN single point (12 atoms, 336 k-points): 28 s on 16 vCPUs (AMD EPYC).", "Together these used 20 vCPU-minutes."]}}